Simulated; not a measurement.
{"formula": "MgZnSe2", "space_group": "Pna2_1", "property": "Seebeck coefficient against doping and temperature", "of": {"carriers": "electrons"}, "method": {"name": "Boltzmann equation at a constant relaxation time, on HSE06's bands with spin–orbit coupling, as our own script fitted them to its levels and r²SCAN's", "program": "The DFT code and BoltzTraP2 26.3.1", "known_error": "In our only tests with gaps over 1 eV in r²SCAN, on three oxides and TiCoSb, whose gaps reach 2.2 eV, it fell short of all 14 measured coefficients, typically by a third. Our checks add no k-points between the lines that a note describes, so a value can occasionally be off by several times what they show, above all where many bands cross near an edge, as in a supercell."}, "notes": ["Each mass is that of one parabolic band with as many electrons and the same conductivity or Seebeck coefficient.", "The values without an axis are for grains of all orientations side by side.", "While one sign of carrier conducts, the coefficient depends on how the relaxation time changes with energy, and not on its length. The second set of values has scattering in proportion to the density of states, which in doped crystals missed measurements by more, nearly always falling short, and sometimes had the wrong sign.", "The highest power factor is sought among the dopings of 10¹⁷ to 10²¹ per cm³ that give the coefficient the carriers' own sign, and leave the Fermi level within 0.5 eV of the gap.", "Doping only moves the Fermi level in the static crystal's bands, which is crude at 10²¹ per cm³. Phonon drag and polarons are left out, and whether the crystal can be so doped or so heated isn't calculated.", "The remaining notes are on the crystal's structure and ground state.", "The gap in r²SCAN+rVV10 is typically 20 to 30% too narrow, by our tests."], "values": {"net_doping_per_cm3": [1e+18, 1e+19, 1e+20, 1e+21], "seebeck_coefficient_microvolt_per_K": {"300 K": [-273, -107, -27, null], "600 K": [-363, -178, -54, null], "900 K": [-417, -226, -79, null]}, "seebeck_coefficient_with_scattering_by_density_of_states_microvolt_per_K": {"300 K": [-227, -73, -11, null], "600 K": [-313, -132, -24, null], "900 K": [-364, -175, -39, null]}, "seebeck_coefficient_by_axis_microvolt_per_K": {"a": {"300 K": [-273, -106, -27, null], "600 K": [-363, -177, -53, null], "900 K": [-417, -226, -79, null]}, "b": {"300 K": [null, -107, -27, null], "600 K": [-363, -178, -54, null], "900 K": [-417, -226, -79, null]}, "c": {"300 K": [-273, -107, -27, null], "600 K": [-363, -178, -54, null], "900 K": [-418, -227, -80, null]}}, "conductivity_over_relaxation_time_1e18_per_ohm_m_s": {"300 K": [0.15, 1.5, 12, null], "600 K": [0.15, 1.4, 12, null], "900 K": [0.14, 1.4, 12, null]}, "conductivity_over_relaxation_time_by_axis_1e18_per_ohm_m_s": {"a": {"300 K": [0.15, 1.4, 12, null], "600 K": [0.14, 1.4, 11, null], "900 K": [0.13, 1.3, 11, null]}, "b": {"300 K": [null, 1.4, 12, null], "600 K": [0.14, 1.4, 12, null], "900 K": [0.14, 1.3, 11, null]}, "c": {"300 K": [0.16, 1.6, 13, null], "600 K": [0.16, 1.5, 13, null], "900 K": [0.15, 1.5, 13, null]}}, "fermi_level_above_the_conduction_band_bottom_eV": {"300 K": [-0.01, 0.09, 0.39, null], "600 K": [-0.08, 0.06, 0.38, null], "900 K": [-0.18, 0.02, 0.37, null]}, "conductivity_mass_in_electron_masses": {"300 K": [0.18, 0.19, 0.23, null], "600 K": [0.19, 0.2, 0.23, null], "900 K": [0.2, 0.21, 0.24, null]}, "seebeck_mass_in_electron_masses": {"300 K": [0.18, 0.18, 0.19, null], "600 K": [0.18, 0.18, 0.2, null], "900 K": [0.18, 0.19, 0.2, null]}, "highest_power_factor_over_relaxation_time_1e10_W_per_m_K2_s": {"300 K": 1.7, "600 K": 4.7, "900 K": 8.4}, "doping_at_that_power_factor_per_cm3": {"300 K": 7e+18, "600 K": 2e+19, "900 K": 3e+19}, "seebeck_coefficient_at_that_power_factor_microvolt_per_K": {"300 K": -130, "600 K": -135, "900 K": -137}, "gap_of_these_bands_eV": 3.0}, "structure": {"cell": {"a": 7.081, "b": 8.201, "c": 6.677}, "sites": [["Mg", "4a", 0.0867, 0.1235, 0], ["Zn", "4a", 0.0802, 0.6258, 0.0021], ["Se", "4a", 0.0743, 0.6182, 0.3691], ["Se", "4a", 0.0912, 0.1324, 0.3847]], "relaxed_in": "r²SCAN+rVV10", "starting_structure": "a calculated one from the Alexandria database"}, "ground_state": {"method": "r²SCAN+rVV10", "program": "dft", "energy_above_hull_meV_per_atom": 24, "magnetic_order": "none"}, "notes_on_the_results": {"notes": ["The bands are r²SCAN's, corrected by a fit to HSE06's own levels at 36 k-points. Near the edges the fit misses a point that is left out of it by about 2 meV, on average.", "The bands have a gap of 3.00 eV, against a gap of 2.59 eV in r²SCAN with spin–orbit coupling.", "Within 0.3 eV of their bottom, the conduction bands have minima at Γ (one valley).", "The sums count the calculated bands' states within 1.2 eV of the band edges, with BoltzTraP2's limit on the Fermi function's argument (fd._FD_XMAX) set to 60. For the second set, our script finds the mean squared velocity at each energy in bins of 0.005 meV, on up to eight randomly shifted k-meshes.", "BoltzTraP2 interpolated the bands from 308 k-points that symmetry leaves distinct, and misses further points near the edges by about 1 meV. The crystal's lattice planes lie up to 8.2 Å apart, so each k-point near a band edge was put on a line of 12 across the zone, at right angles to those planes. As a check, the sums were repeated with lines of half as many, and with a Fourier series that is smoother from one line to the next, each time with other random shifts. That changes the given tables of Seebeck coefficients and conductivities by 5% or less, with a coefficient's size taken as at least 86 μV/K and at most 500. Any that it changes by over 5%, or doesn't give, is null, as is an axis's coefficient wherever its conductivity is. So is any mass or power factor that rests on one, or itself changes by over 10%, or whose best doping isn't settled.", "A Seebeck coefficient is also null where the Fermi level would lie over 0.5 eV beyond the gap, which wasn't calculated."]}, "run_times": {"this_property": ["r²SCAN single point, 2 runs (16 atoms): 19 s (36 k-points) and 34 s (96 k-points) on 4 vCPUs (AMD EPYC).", "r²SCAN single point with band energies (16 atoms, 36 k-points, bands at 72 k-points): 19 s on 16 vCPUs (AMD EPYC).", "r²SCAN single point with band energies (16 atoms, 36 k-points, bands at 5 k-points): 22 s on 4 vCPUs (AMD EPYC).", "r²SCAN+SOC single point with band energies, 5 runs (16 atoms, 36 k-points): from 34 s (bands at 6 k-points) to 1.9 min (bands at 61 k-points) on 16 vCPUs (Intel Xeon), summing to 5.3 min.", "Gaussian-process model of a hybrid's correction to the bands, 3 runs: 1 to 2 s each on 4 vCPUs (AMD EPYC), summing to 4 s.", "HSE06+SOC single point with band energies, 5 runs (16 atoms, 12 k-points, bands at 6 k-points, light settings): 2.4 to 4.1 min each on 32 vCPUs (Intel Xeon), summing to 16 min.", "r²SCAN+SOC single point with band energies, 3 runs (16 atoms, 36 k-points): from 78 s (bands at 72 k-points) to 3.0 min (bands at 71 k-points) on 16 vCPUs (Intel Xeon), summing to 7.1 min.", "BoltzTraP2, band interpolation and Boltzmann transport, 3 runs (16 atoms, 20 bands): from 25 s to 43 s (both of those: 308 irreducible k-points) on 4 vCPUs (AMD EPYC), summing to 99 s.", "BoltzTraP2, band interpolation and search for valleys (16 atoms, 20 bands, 100 irreducible k-points): 8 s on 4 vCPUs (AMD EPYC).", "Together these used 12 vCPU-hours."]}}